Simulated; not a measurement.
{"formula": "YVO3", "space_group": "C2/c", "property": "refractive index and optical absorption", "method": {"name": "r²SCAN+U by independent particles, moved to HSE06's gap, without excitons, local fields, phonons or spin–orbit coupling", "program": "dft", "known_error": "We have no test on magnets, and in our tests on 54 other crystals with direct gaps over 1.2 eV, it missed the refractive index measured below the gap by 3% on average."}, "notes": ["The onsets share the error of HSE06's gap. In our tests on seven magnetic oxides of Ti or V, HSE06's gap was 0.9 to 2.2 eV wider than the measured one.", "The remaining notes are on the crystal's structure and ground state.", "In our tests on oxides, the gap in r²SCAN with a U missed measured ones by 0.5 eV on average, and was about as often too wide as too narrow.", "r²SCAN+U can choose the wrong magnetic order, or give one to a crystal that really has none."], "caution": "Some of these results are doubtful; see the notes after them.", "values": {"refractive_index_at_long_wavelengths": 2.14, "electronic_permittivity": 4.57, "refractive_index_at_589_nm": 2.22, "refractive_index_at_589_nm_by_polarisation": {"at 29° from a": 2.16, "at 27° from b": 2.23, "at 56° from c": 2.26}, "birefringence_at_long_wavelengths": 0.077, "birefringence_at_589_nm": 0.1, "abbe_number": 14, "onset_of_direct_absorption_at_1_per_μm_eV": 2.89, "onset_above_band_gap_eV": 0.05, "onset_of_direct_absorption_at_10_per_μm_eV": 3.18, "direct_absorption_at_589_nm_per_μm": 0, "efficiency_of_an_ideal_solar_cell_0.5_μm_thick_by_direct_absorption_percent": 5.6}, "structure": {"cell": {"a": 9.627, "b": 5.501, "c": 9.219, "beta": 110.49}, "sites": [["Y", "8f", 0.1418, 0.1905, 0.6338], ["V", "4c", 0.25, 0.25, 0], ["V", "4e", 0, 0.2814, 0.25], ["O", "8f", 0.0667, 0.2266, 0.0702], ["O", "8f", 0.1484, 0.4596, 0.8252], ["O", "8f", 0.1706, 0.0411, 0.3653]], "relaxed_in": "r²SCAN+U (U = 1 eV on V)", "starting_structure": "a calculated one from the Alexandria database"}, "ground_state": {"method": "r²SCAN+U", "program": "dft", "energy_above_hull_meV_per_atom": 50, "magnetic_order": "antiferromagnetic"}, "notes_on_the_results": {"notes": ["Every transition is moved up by 1.57 eV, which makes the least direct gap 2.84 eV, as in HSE06. That is also its band gap.", "The transition across r²SCAN+U's least direct gap is forbidden or nearly so: its Kane energy 2|p|²/m is under 0.01 eV. No transition at that point up to 3.0 eV higher has a mean Kane energy of 1 eV.", "Some polarisation reaches 1 per μm at 2.86 eV, and at 3.05 eV all of them do, a spread of 0.20 eV. The first polarisation lies at 18° from b and the last at 10° from a, 67° apart.", "Up to 10 eV, the mean ε₂, smoothed, has peaks of 2.3 at 3.3 eV and 2.2 at 5.8 eV.", "Sunlight (AM1.5G) offers 2.8 mA/cm² above the band gap of 2.84 eV, of which a film 500 nm thick on a mirror, with no reflection at its front, absorbs 2.4. With only the radiative loss of a perfect absorber with that gap, a film's efficiency would be 5.6%. That is as uncertain as the absorption near the edge.", "The shift exceeds the gap that it corrects, so the strength of the absorption near the edge is uncertain. Where that absorption is strong, the index is uncertain too, even at long wavelengths. In a magnet one shift for all transitions is crude, and those within an ion's own shell, which colour many such crystals, are missing. Its magnetic order, with its orbitals, has less symmetry than the given structure, and so adds to any difference between polarisations. Domains, or warmth, would average that part out.", "The remaining notes are on the crystal's structure and ground state.", "The crystal lies 50 meV per atom above another structure of this formula, a measured one (COD 1531189) in space group Pnma.", "In its magnetic order, a distortion strains the crystal by up to 0.2%, which is averaged out in the structure that is given."]}, "run_times": {"this_property": ["HSE06 single point with band energies (40 atoms, 16 k-points, bands at 1 k-point, spin-polarised): 87 s on 32 vCPUs (AMD EPYC).", "r²SCAN+U single point with independent-particle optics, 2 runs (40 atoms, 96 k-points, spin-polarised): 5.4 min (1 k-point for the optics, 130 empty bands) and 46 min (185 empty bands) on 16 vCPUs (AMD EPYC).", "Together these used 14 vCPU-hours."]}}